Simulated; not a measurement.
{"formula": "Y2CuB4O10", "space_group": "P2_1/c", "property": "electric field gradients and quadrupole couplings", "method": {"name": "r²SCAN+U (U = 3 eV on Cu)", "program": "dft", "known_error": "In our tests on 74 crystals, none a known magnet or with a U, 83 quadrupole couplings lay typically 10% from the measured ones, but small ones can be far off, and in four salts with nearly degenerate d orbitals Fe's Mössbauer splittings were mostly 1.6 to 3 times too large."}, "notes": ["The gradients are for atoms at rest. Vzz is the tensor's principal value of largest size. A coupling is the size of eQVzz/h, for the isotope's tabulated quadrupole moment Q (Stone, IAEA, INDC(NDS)-0833, 2021). A site's number counts its element's sites in the structure's order.", "The gradients are those of the magnetic state, whose order, uneven filling of the orbitals or slight distortion can give a site a gradient or an asymmetry that the structure's symmetry forbids. Where it makes a site's atoms differ, the largest is given. An NQR line leaves out the hyperfine field of that order, which would split it.", "The remaining notes are on the crystal's structure and ground state.", "In our tests on ten oxides and oxychlorides of divalent Cu, the gap in r²SCAN with a U missed measured ones by 0.4 eV on average, and was from 1.0 too narrow to 0.4 too wide.", "r²SCAN+U can choose the wrong magnetic order, or give one to a crystal that really has none."], "caution": "Some of these results are doubtful; see the notes after them.", "structure": {"cell": {"a": 4.562, "b": 7.259, "c": 9.327, "beta": 90.56}, "sites": [["Y", "4e", 0.0035, 0.1038, 0.6657], ["Cu", "2a", 0, 0, 0], ["B", "4e", 0.4625, 0.734, 0.0824], ["B", "4e", 0.4705, 0.0983, 0.1604], ["O", "4e", 0.2159, 0.5899, 0.3365], ["O", "4e", 0.2332, 0.6123, 0.0429], ["O", "4e", 0.3228, 0.587, 0.6383], ["O", "4e", 0.3418, 0.1677, 0.2979], ["O", "4e", 0.3543, 0.2189, 0.0441]], "relaxed_in": "r²SCAN+U (U = 3 eV on Cu)", "starting_structure": "a guess, made by putting other elements into another crystal's structure, and relaxing or resizing it with learned potentials"}, "values": {"sites": {"Y": {"Vzz_1e21_V_per_m2": 8.36, "asymmetry": 0.36}, "Cu": {"Vzz_1e21_V_per_m2": -17.4, "asymmetry": 0.45, "Vzz_axis": "at 89° to its shortest bond (to O)", "isotope": "63Cu", "quadrupole_coupling_size_MHz": 92.3, "highest_NQR_line_MHz": 47.7}, "B1": {"Vzz_1e21_V_per_m2": -0.83, "asymmetry": 0.75, "isotope": "11B", "quadrupole_coupling_size_MHz": 0.817, "highest_NQR_line_MHz": 0.445}, "B2": {"Vzz_1e21_V_per_m2": -0.37, "asymmetry": 0.9, "isotope": "11B", "quadrupole_coupling_size_MHz": 0.368, "highest_NQR_line_MHz": 0.207}, "O1": {"Vzz_1e21_V_per_m2": 6.99, "asymmetry": 0.4, "isotope": "17O", "quadrupole_coupling_size_MHz": 4.32, "highest_NQR_line_MHz": 1.26}, "O2": {"Vzz_1e21_V_per_m2": 7.26, "asymmetry": 0.24, "isotope": "17O", "quadrupole_coupling_size_MHz": 4.5, "highest_NQR_line_MHz": 1.33}, "O3": {"Vzz_1e21_V_per_m2": 6.51, "asymmetry": 0.96, "isotope": "17O", "quadrupole_coupling_size_MHz": 4.03, "highest_NQR_line_MHz": 1.07}, "O4": {"Vzz_1e21_V_per_m2": 8.3, "asymmetry": 0.67, "isotope": "17O", "quadrupole_coupling_size_MHz": 5.14, "highest_NQR_line_MHz": 1.43}, "O5": {"Vzz_1e21_V_per_m2": 8.39, "asymmetry": 0.79, "isotope": "17O", "quadrupole_coupling_size_MHz": 5.19, "highest_NQR_line_MHz": 1.42}}}, "ground_state": {"method": "r²SCAN+U", "program": "dft", "energy_above_hull_meV_per_atom": 2, "magnetic_order": "ferromagnetic", "kind_of_order_is_decided_in_this_method": false}, "notes_on_the_results": {"notes": ["By Löwdin's projections, Cu's d orbitals hold 9.28 electrons, and dxy + dx²−y² − (dxz + dyz)/2 − dz² is −0.63, with z along the axis of Vzz. These counts move charge from anions to cations, so they compare only between sites with like neighbours, and to about 0.03 electron. A positive imbalance makes Vzz more positive, but uneven p orbitals, which aren't counted, often outweigh it.", "Where the asymmetry is near 1, Vzz's sign and axis say little.", "The remaining notes are on the crystal's structure and ground state.", "The magnetic order is undecided, since the lowest states are too close to rank with confidence.", "The electrons with a U may settle in several states, and this is the lowest that a search found in this cell."]}, "run_times": {"this_property": ["r²SCAN+U single point with electric field gradients (34 atoms, 120 k-points, spin-polarised): 48 s on 16 vCPUs (AMD EPYC).", "r²SCAN+U single point (34 atoms, 120 k-points, spin-polarised): 53 s on 16 vCPUs (AMD EPYC).", "Together these used 27 vCPU-minutes."]}}